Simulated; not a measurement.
{"formula": "CuCo2FeCr8S16", "space_group": "R3m", "property": "band gap", "method": {"name": "HSE06, without phonons or spin–orbit coupling", "program": "dft", "known_error": "In our tests on 44 magnetic insulators of 3d metals, HSE06 missed the measured gap, mostly an edge of absorption, by 0.7 eV on average, and was usually too wide."}, "notes": ["The least direct gap is taken within one spin.", "HSE06's band edges were sought on its k-mesh, at points where the ground state's bands lie at or near their edges, and where its own levels pointed to a narrower gap. So a place that symmetry doesn't fix is usually taken from those bands, and is only rough.", "HSE06 can open a false gap in a magnetic chalcogenide, pnictide or intermetallic compound of V, Cr, Fe, Co or Ni that is really a metal, or make a real gap far too wide: in one of our tests three times the measured one.", "Coordinates of k are in the reciprocal axes of the conventional cell.", "The remaining notes are on the crystal's structure and ground state.", "r²SCAN's large moments can open a gap in a chalcogenide or pnictide of Fe, Co or Ni that is really a metal, as FeSe is, though a real gap may also be over twice as wide.", "r²SCAN can choose the wrong magnetic order, or give one to a crystal that really has none."], "structure": {"cell": {"a": 7.004, "c": 34.322}, "sites": [["Cu", "3a", 0, 0, -0.0001], ["Co", "3a", 0, 0, 0.1248], ["Co", "3a", 0, 0, 0.5], ["Fe", "3a", 0, 0, 0.6251], ["Cr", "3a", 0, 0, 0.3142], ["Cr", "3a", 0, 0, 0.812], ["Cr", "9b", 0.165, 0.835, 0.3957], ["Cr", "9b", 0.1655, 0.8345, 0.8955], ["S", "3a", 0, 0, 0.1913], ["S", "3a", 0, 0, 0.4336], ["S", "3a", 0, 0, 0.6913], ["S", "3a", 0, 0, 0.9333], ["S", "9b", 0.1564, 0.8436, 0.2696], ["S", "9b", 0.1562, 0.8438, 0.7695], ["S", "9b", 0.1776, 0.8224, 0.5221], ["S", "9b", 0.1772, 0.8228, 0.0224]], "relaxed_in": "r²SCAN", "starting_structure": "a calculated one from the Alexandria database"}, "values": {"band_gap_eV": 1.07, "gap_type": "between opposite spins", "valence_top_at": "Γ", "conduction_bottom_at": "near k = (0.4, 0, 1)", "least_direct_gap_eV": 1.36, "least_direct_gap_at": "zone-boundary point k = (0, 0, 1.5)"}, "ground_state": {"method": "r²SCAN", "program": "dft", "energy_above_hull_meV_per_atom": 4, "band_gap_eV": 0.29, "magnetic_order": "ferrimagnetic"}, "notes_on_the_results": {"notes": ["The valence top is in the minority spin, and the conduction bottom in the other."]}, "run_times": {"this_property": ["HSE06 single point with band energies (28 atoms, 25 k-points, bands at 7 k-points, spin-polarised): 2.1 min on 32 vCPUs (AMD EPYC)."]}}